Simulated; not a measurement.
{"series": "The ions of HfH₄₋ₙ(NMe2)ₙ, in the gas", "what_changes": "the number of H ligands that NMe2 replaces, n", "about": "These values are gathered from the members' own records, and the series may have further members that aren't given here. A pair of members is compared in the methods that have both. The methods disagree on it if two put it in opposite orders, each by more than any stated margin, and it's otherwise too close to tell if one is within that margin. Signs are counted likewise. A percentage is null where the mean size is within the margin. Agreement between methods doesn't show that they're right.", "quantities": [{"quantity": "the vertical ionisation energy, in eV", "methods_and_checks": ["Single points in PySCF, in a triple-zeta basis with diffuse functions (quadruple zeta for CCSD(T)), on ωB97X-D3(BJ) structures, with a shared spin–orbit shift and, unless the value is vertical, zero-point energy. A member may never have been made. The check that follows covers only the members that are marked as within it. On 24 measured vertical ionisation energies of transition metals' compounds (d⁰ and d¹⁰ halides and oxides, metallocenes and two carbonyls), ωB97M-V is off by a mean of 0.22 eV (2.3%), which passes the limit of 5% that was set beforehand, as do its trends."], "members": [{"member": "HfH4", "ωB97M-V": 11.0, "PBE0-D3(BJ)": 10.69, "r²SCAN-D4": 10.56, "B2GP-PLYP-D3(BJ)": 11.01, "CCSD(T)": 11.13}, {"member": "HfH(NMe2)3", "ωB97M-V": 8.1, "PBE0-D3(BJ)": 7.62, "r²SCAN-D4": 7.29, "B2GP-PLYP-D3(BJ)": 8.07}, {"member": "Hf(NMe2)4", "ωB97M-V": 7.58, "PBE0-D3(BJ)": 7.06, "r²SCAN-D4": 6.7, "B2GP-PLYP-D3(BJ)": 7.54}], "agreement": {"margin": 0.05, "all methods": {"on_each_member's_sign": {"agree": 3, "disagree": 0}, "on_each_pair's_order": {"agree": 3, "disagree": 0}}, "PBE0-D3(BJ) against ωB97M-V": {"on_each_member's_sign": {"agree": 3, "disagree": 0}, "on_each_pair's_order": {"agree": 3, "disagree": 0}, "mean_difference": -0.437, "mean_absolute_difference_as_percent_of_the_mean_size": 4.9, "mean_absolute_difference_in_changes_between_members_as_percent_of_their_mean_size": 6.1}, "r²SCAN-D4 against ωB97M-V": {"on_each_member's_sign": {"agree": 3, "disagree": 0}, "on_each_pair's_order": {"agree": 3, "disagree": 0}, "mean_difference": -0.71, "mean_absolute_difference_as_percent_of_the_mean_size": 8.0, "mean_absolute_difference_in_changes_between_members_as_percent_of_their_mean_size": 12.9}, "B2GP-PLYP-D3(BJ) against ωB97M-V": {"on_each_member's_sign": {"agree": 3, "disagree": 0}, "on_each_pair's_order": {"agree": 3, "disagree": 0}, "mean_difference": -0.02, "mean_absolute_difference_as_percent_of_the_mean_size": 0.3, "mean_absolute_difference_in_changes_between_members_as_percent_of_their_mean_size": 1.5}}}, {"quantity": "the adiabatic ionisation energy, in eV", "methods_and_checks": ["Single points in PySCF, in a triple-zeta basis with diffuse functions (quadruple zeta for CCSD(T)), on ωB97X-D3(BJ) structures, with a shared spin–orbit shift and, unless the value is vertical, zero-point energy. A member may never have been made. Each ion has the lowest form that any start reached. Other isomers weren't searched for, and may lie lower. The check that follows covers only the members that are marked as within it. On 23 measured adiabatic ionisation energies of transition metals' compounds (small oxides, carbonyls, Cp compounds and three monofluorides), ωB97M-V is off by a mean of 0.22 eV (2.9%), which passes the limit of 5% that was set beforehand, as do its trends."], "members": [{"member": "HfH4", "note": "HfH4⁺ has 1 new H–H contact at a bonding distance (0.77 Å). So this value isn't comparable with an intact ion's.", "ωB97M-V": 8.96, "PBE0-D3(BJ)": 8.85, "r²SCAN-D4": 8.86, "B2GP-PLYP-D3(BJ)": 8.86, "CCSD(T)": 8.93}, {"member": "HfH(NMe2)3", "ωB97M-V": 7.41, "PBE0-D3(BJ)": 7.12, "r²SCAN-D4": 6.99, "B2GP-PLYP-D3(BJ)": 7.34}, {"member": "Hf(NMe2)4", "ωB97M-V": 6.95, "PBE0-D3(BJ)": 6.75, "r²SCAN-D4": 6.57, "B2GP-PLYP-D3(BJ)": 6.89}], "agreement": {"margin": 0.05, "all methods": {"on_each_member's_sign": {"agree": 3, "disagree": 0}, "on_each_pair's_order": {"agree": 3, "disagree": 0}}, "PBE0-D3(BJ) against ωB97M-V": {"on_each_member's_sign": {"agree": 3, "disagree": 0}, "on_each_pair's_order": {"agree": 3, "disagree": 0}, "mean_difference": -0.2, "mean_absolute_difference_as_percent_of_the_mean_size": 2.6, "mean_absolute_difference_in_changes_between_members_as_percent_of_their_mean_size": 9.0}, "r²SCAN-D4 against ωB97M-V": {"on_each_member's_sign": {"agree": 3, "disagree": 0}, "on_each_pair's_order": {"agree": 3, "disagree": 0}, "mean_difference": -0.3, "mean_absolute_difference_as_percent_of_the_mean_size": 3.9, "mean_absolute_difference_in_changes_between_members_as_percent_of_their_mean_size": 15.9}, "B2GP-PLYP-D3(BJ) against ωB97M-V": {"on_each_member's_sign": {"agree": 3, "disagree": 0}, "on_each_pair's_order": {"agree": 3, "disagree": 0}, "mean_difference": -0.0767, "mean_absolute_difference_as_percent_of_the_mean_size": 1.0, "mean_absolute_difference_in_changes_between_members_as_percent_of_their_mean_size": 2.0}}}, {"quantity": "the adiabatic electron affinity, in eV", "methods_and_checks": ["Single points in PySCF, in a triple-zeta basis with diffuse functions (quadruple zeta for CCSD(T)), on ωB97X-D3(BJ) structures, with a shared spin–orbit shift and, unless the value is vertical, zero-point energy. A member may never have been made. Each ion has the lowest form that any start reached. Other isomers weren't searched for, and may lie lower. The check that follows covers only the members that are marked as within it. On 36 measured adiabatic electron affinities of transition metals' compounds (mostly oxides and carbonyls, with only two halides), ωB97M-V is off by a mean of 0.20 eV (9.8%), which passes the limit of 12% that was set beforehand, as do its trends."], "members": [{"member": "HfH4", "note": "It's within the check.", "ωB97M-V": 0.5, "PBE0-D3(BJ)": 0.51, "r²SCAN-D4": 0.58, "B2GP-PLYP-D3(BJ)": 0.39, "CCSD(T)": 0.47}, {"member": "HfH(NMe2)3", "note": "In ωB97M-V the anion lies above the neutral and a free electron, so it's at best metastable. HfH(NMe2)3⁻ holds its electron so weakly that more diffuse functions might bind it markedly more.", "ωB97M-V": -0.69, "PBE0-D3(BJ)": -0.59, "r²SCAN-D4": -0.52, "B2GP-PLYP-D3(BJ)": -0.7}, {"member": "Hf(NMe2)4", "note": "In ωB97M-V the anion lies above the neutral and a free electron, so it's at best metastable.", "ωB97M-V": -0.72, "PBE0-D3(BJ)": -0.66, "r²SCAN-D4": -0.55, "B2GP-PLYP-D3(BJ)": -0.73}], "agreement": {"margin": 0.05, "all methods": {"on_each_member's_sign": {"agree": 3, "disagree": 0}, "on_each_pair's_order": {"agree": 2, "disagree": 0, "too_close_to_tell": 1}}, "PBE0-D3(BJ) against ωB97M-V": {"on_each_member's_sign": {"agree": 3, "disagree": 0}, "on_each_pair's_order": {"agree": 2, "disagree": 0, "too_close_to_tell": 1}, "mean_difference": 0.0567, "mean_absolute_difference_as_percent_of_the_mean_size": 8.9, "mean_absolute_difference_in_changes_between_members_as_percent_of_their_mean_size": 7.4}, "r²SCAN-D4 against ωB97M-V": {"on_each_member's_sign": {"agree": 3, "disagree": 0}, "on_each_pair's_order": {"agree": 2, "disagree": 0, "too_close_to_tell": 1}, "mean_difference": 0.14, "mean_absolute_difference_as_percent_of_the_mean_size": 22.0, "mean_absolute_difference_in_changes_between_members_as_percent_of_their_mean_size": 7.4}, "B2GP-PLYP-D3(BJ) against ωB97M-V": {"on_each_member's_sign": {"agree": 3, "disagree": 0}, "on_each_pair's_order": {"agree": 2, "disagree": 0, "too_close_to_tell": 1}, "mean_difference": -0.0433, "mean_absolute_difference_as_percent_of_the_mean_size": 6.8, "mean_absolute_difference_in_changes_between_members_as_percent_of_their_mean_size": 8.2}}}, {"quantity": "the peak of the total cross section for ionisation by electrons, in Å²", "methods_and_checks": ["The binary-encounter-Bethe (BEB) model, on PySCF's Hartree–Fock orbitals with its threshold moved to DFT's ionisation energy, or on G₀W₀'s levels from ωB97X-D3(BJ). Both have core potentials beyond Ne. On 1 measured peak cross section of a transition metal's compound, BEB on Hartree–Fock's levels is off by 0.30 Å² (2.0%), but that is too few to judge."], "members": [{"member": "HfH4", "BEB on Hartree–Fock's levels": 6.94, "BEB on G₀W₀'s levels": 6.92}, {"member": "HfH(NMe2)3", "BEB on Hartree–Fock's levels": 28.1, "BEB on G₀W₀'s levels": 31.7}, {"member": "Hf(NMe2)4", "BEB on Hartree–Fock's levels": 35.7, "BEB on G₀W₀'s levels": 40.8}], "agreement": {"BEB on G₀W₀'s levels against BEB on Hartree–Fock's levels": {"on_each_member's_sign": {"agree": 3, "disagree": 0}, "on_each_pair's_order": {"agree": 3, "disagree": 0}, "mean_difference": 2.89, "mean_absolute_difference_as_percent_of_the_mean_size": 12.3, "mean_absolute_difference_in_changes_between_members_as_percent_of_their_mean_size": 17.8}}}, {"quantity": "the mean static electronic polarisability, in Å³", "methods_and_checks": ["ωB97M-V without its VV10 term, in PySCF, with all electrons in x2c-TZVPPall and diffuse functions. The polarisability is the electronic part alone, from the dipole in small static fields. The check that follows covers only the members that are marked as within it. On 16 measured polarisabilities (of hydrides, halides, three metallocenes and OsO4), ωB97M-V is off by a mean of 0.31 Å³ (3.6%), which passes the limit of 6% that was set beforehand, as do its trends."], "members": [{"member": "HfH4", "ωB97M-V": 7.09}, {"member": "HfH(NMe2)3", "ωB97M-V": 22.4}, {"member": "Hf(NMe2)4", "ωB97M-V": 27.3}]}]}